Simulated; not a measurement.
{"series": "Crystals of M(thd)3(C7H10N2) (thd is CC(C)(C)C(=O)C=C([O-])C(C)(C)C; C7H10N2 is CN(C)c1ccncc1)", "what_changes": "the metal M, or the crystal's form", "about": "These values are gathered from the members' own records, and the series may have further members that aren't given here. A pair of members is compared in the methods that have both. The methods disagree on it if two put it in opposite orders, each by more than any stated margin, and it's otherwise too close to tell if one is within that margin. Signs are counted likewise. A percentage is null where the mean size is within the margin. Agreement between methods doesn't show that they're right.", "quantities": [{"quantity": "the static energy of sublimation, in kJ/mol", "methods_and_checks": ["Plane-wave PAW DFT in VASP 6.6.1, at 520 eV, without spin–orbit coupling. rev-vdW-DF2 relaxed the crystal, with its cell and in its starting symmetry unless a mode at Γ proved clearly unstable, and the free molecule. r²SCAN-D4, r²SCAN+rVV10 and, in all but the dearest crystals, PBE0-D4 are single points on those structures. The compound is taken to stay this crystal and to evaporate whole: melting, other crystal forms, the loss of a ligand and decomposition weren't calculated, so a value doesn't show that it can be sublimed. In a check against measurements, rev-vdW-DF2 met our marks for enthalpies and temperatures, but missed our mark for changes between like compounds. They're mostly halides, carbonyls, cyclopentadienyls and β-diketonates, with no amide or alkoxide. Some vibrations, single points and gases' shapes were redone after its first scores. On 69 measured crystals the enthalpy's mean error was 13% in rev-vdW-DF2, 13% in r²SCAN-D4, 19% in r²SCAN+rVV10 and 11% in PBE0-D4, with biases of +8%, +3%, +17% and +3%. Part of that is the measurements', as two of one compound differ by 13% on average, in the 39 that have several. In rev-vdW-DF2 the change between 92 like pairs was off by 14 kJ/mol (81% of its mean size), with the right sign in 40 of the 53 changes of 10 kJ/mol or more. On 29, the kelvins at which a measured pressure is reached were off by 8%, 12%, 8% and 12%, in that order of methods, and the pressures by a mean 1.0, 1.6, 1.0 and 1.7 powers of ten. For the 16 metal-organics, hypothetical packings included, log10 of the calculated pressure over the measured one averaged +1.2, +1.9, +0.1 and +2.4, and 9 M(acac)3's entropies of sublimation were 12 to 20% too high, which r²SCAN+rVV10's high enthalpies offset. Hypothetical packings were off by 24% in 25 enthalpies and 15% in 6 temperatures, in rev-vdW-DF2. The worst temperature, ZrBr4's, was off by -44%."], "members": [{"member": "Y(thd)3(C7H10N2) in P2_1, hypothetical, packed as its analogue in COD 2011577", "rev-vdW-DF2": 217.9, "r²SCAN-D4": 187.2, "r²SCAN+rVV10": 222.1, "PBE0-D4": 173.9}, {"member": "La(thd)3(C7H10N2) in P2_1, hypothetical, packed as its analogue in COD 2011578", "rev-vdW-DF2": 224.6, "r²SCAN-D4": 194.0, "r²SCAN+rVV10": 228.2, "PBE0-D4": 181.8}, {"member": "Sm(thd)3(C7H10N2) in P2_1, COD 2011578", "rev-vdW-DF2": 220.5, "r²SCAN-D4": 189.8, "r²SCAN+rVV10": 225.0, "PBE0-D4": 176.5}, {"member": "Gd(thd)3(C7H10N2) in P2_1, hypothetical, packed as its analogue in COD 2011577", "rev-vdW-DF2": 219.0, "r²SCAN-D4": 188.7, "r²SCAN+rVV10": 223.4, "PBE0-D4": 175.5}, {"member": "Tb(thd)3(C7H10N2) in P2_1, COD 2011577", "rev-vdW-DF2": 218.5, "r²SCAN-D4": 187.8, "r²SCAN+rVV10": 222.8, "PBE0-D4": 174.7}, {"member": "Lu(thd)3(C7H10N2) in P2_1, hypothetical, packed as its analogue in COD 2011577", "rev-vdW-DF2": 215.9, "r²SCAN-D4": 184.8, "r²SCAN+rVV10": 220.0, "PBE0-D4": 171.6}], "agreement": {"margin": 2.0, "all methods": {"on_each_member's_sign": {"agree": 6, "disagree": 0}, "on_each_pair's_order": {"agree": 9, "disagree": 0, "too_close_to_tell": 6}}, "r²SCAN-D4 against rev-vdW-DF2": {"on_each_member's_sign": {"agree": 6, "disagree": 0}, "on_each_pair's_order": {"agree": 9, "disagree": 0, "too_close_to_tell": 6}, "mean_difference": -30.7, "mean_absolute_difference_as_percent_of_the_mean_size": 14.0, "mean_absolute_difference_in_changes_between_members_as_percent_of_their_mean_size": 8.3}, "r²SCAN+rVV10 against rev-vdW-DF2": {"on_each_member's_sign": {"agree": 6, "disagree": 0}, "on_each_pair's_order": {"agree": 9, "disagree": 0, "too_close_to_tell": 6}, "mean_difference": 4.18, "mean_absolute_difference_as_percent_of_the_mean_size": 1.9, "mean_absolute_difference_in_changes_between_members_as_percent_of_their_mean_size": 10.6}, "PBE0-D4 against rev-vdW-DF2": {"on_each_member's_sign": {"agree": 6, "disagree": 0}, "on_each_pair's_order": {"agree": 9, "disagree": 0, "too_close_to_tell": 6}, "mean_difference": -43.7, "mean_absolute_difference_as_percent_of_the_mean_size": 19.9, "mean_absolute_difference_in_changes_between_members_as_percent_of_their_mean_size": 17.8}}}]}